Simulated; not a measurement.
{"formula": "Sc5Au", "space_group": "C2/m", "property": "Bader charges", "method": {"name": "r²SCAN, with Bader's analysis of the density", "program": "our DFT code", "known_error": "In our tests on over 100 crystals, our DFT code's and VASP's mean charges of an element differed by 0.01 e in the median, and by about 0.3 e at most, in perchlorates, where our DFT code's match a calculation with all the electrons."}, "notes": ["A Bader charge is not an oxidation state: in a salt it's usually smaller, and in an alloy it also counts how the atoms share the space.", "Our own script averages the atoms' charges, and gives any maximum of the density on a bond between two like atoms of a non-metal or metalloid to those atoms.", "Electrons between the atoms, as in an electride, count as an atom's unless the density has a maximum there.", "The values leave out spin–orbit coupling.", "The remaining notes are on the crystal's structure and ground state.", "r²SCAN can give a metal moments that are too large, or that the real one lacks, and can choose the wrong order."], "caution": "Some of these results are doubtful; see the notes after them.", "values": {"mean_charges_e": {"Sc": null, "Au": -2.5}, "mean_basin_volumes_Å3": {"Sc": 19.6, "Au": 34.8}, "electrons_outside_the_atoms_per_formula_unit": null}, "structure": {"cell": {"a": 11.217, "b": 3.428, "c": 7.831, "beta": 112.68}, "sites": [["Sc", "2a", 0, 0, 0], ["Sc", "4i", 0.3268, 0, 0.1958], ["Sc", "4i", 0.357, 0, 0.6371], ["Au", "2c", 0, 0, 0.5]], "relaxed_in": "r²SCAN", "starting_structure": "a calculated one from the Alexandria database"}, "ground_state": {"method": "r²SCAN", "program": "our DFT code", "energy_above_hull_meV_per_atom": 105, "magnetic_order": "ferromagnetic"}, "notes_on_the_results": {"notes": ["The density has maxima away from the nuclei, whose 0.77 electrons per formula unit belong to no atom.", "Some are so faint that a small change of the density could remove them. Sc has +0.65 e with them and about +0.50 without, so its charge is not settled.", "The basins leave out 4% of the cell, where the density is under 0.001 electrons per bohr³ or belongs to no atom."]}, "run_times": {"this_property": ["Our DFT code, r²SCAN single point with Bader charges (6 atoms, 900 k-points, spin-polarised): 88 s on 16 vCPUs (Intel Xeon)."]}}